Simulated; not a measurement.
{"material": "amorphous Hf₂Si₂O₅N₂", "defect": "Se in place of O", "method": "These results are calculated by density functional theory, in the hybrid HSE06 unless a key names another functional. The film is modelled by 6 periodic cells, with no surface, which were chosen from 12 for a low energy, a wide gap and few dangling bonds. First the learned potential PET-MAD-S 1.6 quenched them from the melt at about 70 K/ps, with springs to keep hot anions from pairing. r²SCAN then aged each by keeping whichever of over 100 local disturbances lowered it, and r²SCAN+rVV10 relaxed it to zero stress. Plain r²SCAN then relaxed its atoms once more. Each site is a random O atom of a cell. The film only relaxes about the defect, and isn't melted or annealed with it, so an impurity that was there during growth may be bonded otherwise. Our plane-wave PAW DFT code relaxed each charge at fixed volume and spin, first in r²SCAN (500 eV) from distorted starts and from the neighbouring charges' structures, and then in HSE06 (450 eV) from the best of those, at Γ. Spin–orbit coupling and zero-point motion are left out. Charged cells have Kumagai and Oba's correction, and vertical levels that of Gake et al., both in our own code, with the film's dielectric constants from perturbation theory in r²SCAN, at Γ in one to three of its cells.", "known_error": "In our tests, mostly on vacancies, H and main-group guests in oxides and nitrides, a site's thermodynamic level in HSE06 moved by 0.05 eV in VASP at the same structures (root mean square), by 0.2 in a cell four times as large, and by 0.2 with 60% more starts, which moved a mean of six sites by 0.1. Most hardly moved, and a few by 1 eV or more. Those starts moved HSE06's vertical levels by 0.4 eV, and formation energies in both HSE06 and r²SCAN by 0.2, apart from two sites in Si₃N₄. Where we compared them, HSE06's gaps of such cells lay from about 1.5 eV under measured ones (SiO₂ and AlN) to about 1 over (Nb₂O₅), so whether a level near an edge is in a real film's gap isn't settled.", "check_against_measurements": "We found no measured level of an identified defect in an amorphous nitride. In HSE06, eleven vertical levels in amorphous oxides were 0.9 eV from measured absorption, photoemission and detrapping energies (root mean square), which misses our bar of 0.6, though an absorption also has the attraction that these leave out. The error in a change was 1.2 eV, against 2.1 for predicting none. HSE06's thermodynamic levels in two silicate glasses failed against redox potentials in melts: under 80% of pairs were in order, and changes were worse than predicting none. A melt compensates each charge and these cells don't, and the errors follow the defect's charge, by about 1 eV for each unit.", "definitions": "A level is the Fermi level at which two relaxed charges are equal in energy, whatever barrier lies between them. A vertical level keeps the atoms of its first charge, and has no attraction between electron and hole. Each method's edges are its own highest filled and lowest empty levels of the same cell with nothing added. They can be tail states, and they and the film's own traps can lie on the miscoordinated atoms that a fast quench leaves. U is the level at which a charge gains an electron less that at which it loses one. It is given only at sites where every carrier is on or beside the defect, so its mean needn't be the difference of the mean levels. A carrier counts as spread if under about half of it lies in a sphere of 15 atoms' volume. So small a cell can't hold a shallow, hydrogen-like state. A state with no unpaired electron is spin-restricted. Each method has its own state of each charge, which is the lowest that it found, except that one with a spread carrier has to be 0.7 eV lower to count, and one with a carrier trapped elsewhere 0.5 eV. Charges that weren't tried can be lower, as the film itself can trap further carriers. A bond is any contact within 0.45 Å of the covalent radii's sum that no third atom bridges at over 80°. Formation energies have the Fermi level at the method's own valence edge, and exchange atoms with trigonal Se and O₂ molecules. They leave out what the glass itself gained, where undoing the defect shows a gain. An atom's spin or share is that in its Voronoi cell.", "charges_tried": ["+2", "+1", "0", "−1"], "site": "6 of 6", "place_angstrom": [9.16, 5.91, 11.56], "bonds_of_the_O_that_was_there_in_r2scan": "Si at 1.76, Hf at 2.11, Hf at 2.37 Å", "the_host_cells_atoms_by_number_of_bonds_in_r2scan": {"Hf": {"5": 5, "6": 11, "7": 4}, "N": {"3": 12, "4": 8}, "O": {"2": 18, "3": 31, "4": 1}, "Si": {"4": 18, "5": 2}}, "structure_before_relaxing_made_from_the_r2scan_host": {"lattice_angstrom": [[11.024, -0.077, -0.093], [-0.079, 11.324, 0.432], [-0.09, 0.417, 10.899]], "positions_angstrom": {"Hf1": [6.09, 1.53, 8.98], "Hf2": [8.43, 10.49, 3.09], "Hf3": [1.58, 3.59, 2.9], "Hf4": [5.06, 10.51, 1.46], "Hf5": [4.3, 9.34, 9.01], "Hf6": [10.62, 0.95, 1.78], "Hf7": [9.83, 2.17, 5.11], "Hf8": [8.04, 10.81, 10.85], "Hf9": [10.64, 4.67, 10.72], "Hf10": [9.04, 4.27, 2.69], "Hf11": [8.97, 3.08, 8.25], "Hf12": [4.2, 6.08, 1.06], "Hf13": [1.22, 7.35, 8.74], "Hf14": [5.39, 2.86, 1.69], "Hf15": [4.66, 0.62, 5.71], "Hf16": [7.58, 7.58, 1.77], "Hf17": [5.88, 6.02, 4.32], "Hf18": [6.83, 9.03, 6.54], "Hf19": [0.62, 0.16, 7.28], "Hf20": [3.32, 4.26, 9.53], "N21": [4.47, 4.18, 0.36], "N22": [9.35, 8.42, 0.52], "N23": [6.38, 4.64, 5.89], "N24": [2.34, 3.89, 4.8], "N25": [6.11, 8.58, 8.34], "N26": [2.77, 8.55, 7.94], "N27": [10.35, 4.59, 8.78], "N28": [3.22, 1.87, 6.71], "N29": [10.28, 10.21, 2.36], "N30": [0.1, 7.03, 10.56], "N31": [4.55, 11.36, 8.29], "N32": [3.53, 11.46, 4.35], "N33": [8.59, 0.63, 0.89], "N34": [2.95, 11.33, 1.57], "N35": [6.99, 7.4, 5.27], "N36": [7.08, 9.57, 1.71], "N37": [0.62, 6.29, 7.1], "N38": [1.99, 0.59, 9.16], "N39": [8.11, 6.02, 3.23], "N40": [8.09, 1.12, 8.86], "O41": [8.86, 3.36, 10.31], "O42": [8.59, 8.53, 3.56], "O43": [5.82, 3.94, 3.45], "O44": [9.76, 11.42, 6.86], "O45": [5.31, 10.02, 5.45], "O46": [4.89, 7.45, 10.23], "O47": [0.99, 9.53, 0.45], "O48": [0.25, 1.16, 10.98], "O49": [2.34, 5.95, 9.48], "O50": [0.98, 5.07, 1.56], "O51": [7.14, -0.26, 6.49], "O52": [7.63, 3.17, 1.69], "O53": [4.08, 6.22, 5.09], "O54": [8.42, 1.95, 6.56], "O55": [4.57, 9.25, 2.95], "O56": [1.57, 3.82, 7.44], "O57": [10.68, 3.61, 3.78], "O58": [8.69, 10.21, 8.87], "O59": [9.91, 6.76, 5.06], "O60": [10.83, 1.75, 8.39], "O61": [9.41, 0.84, 3.57], "O62": [9.27, 7.57, 8.9], "O63": [6.63, 5.94, 8.47], "O64": [1.45, 6.4, 4.51], "O65": [0.75, 8.58, 5.9], "O66": [3.11, 8.83, 5.13], "O67": [4.48, 4.62, 7.97], "O68": [5.93, 1.95, 5.16], "O69": [1.47, 3.31, 10.19], "O70": [11.08, 9.4, 8.26], "O71": [7.42, 7.37, 10.6], "O72": [0.76, 1.85, 5.85], "O73": [6.83, 3.38, 8.17], "O74": [10.47, 2.99, 1.45], "O75": [3.44, 2.48, 2.37], "O76": [6.36, 2.54, 10.73], "O77": [8.83, 8.86, 6.69], "O78": [1.34, 1.47, 2.88], "O79": [6.04, 11.15, 10.55], "O80": [8.17, 3.26, 4.29], "O81": [3.55, 10.05, 10.79], "O82": [10.08, 3.82, 6.45], "O83": [5.72, 6.71, 2.21], "O84": [4.07, 2.23, 9.29], "O85": [0.35, 7.68, 2.18], "O86": [5.6, 0.86, 1.91], "O87": [3.16, 5.25, 2.84], "O88": [2.58, 7.16, 0.89], "O89": [2.0, 10.73, 6.64], "Si90": [8.4, 0.37, 7.3], "Si91": [9.38, 7.33, 10.55], "Si92": [3.4, 1.16, 8.24], "Si93": [4.08, 9.84, 4.34], "Si94": [0.16, 4.71, 7.44], "Si95": [0.42, 7.02, 5.6], "Si96": [2.19, 9.13, 6.43], "Si97": [6.04, 4.7, 7.55], "Si98": [2.03, 2.91, 6.14], "Si99": [2.28, 10.51, 0.27], "Si100": [2.82, 5.51, 4.44], "Si101": [0.88, 1.87, 9.71], "Si102": [1.08, 6.67, 1.13], "Si103": [9.5, 8.98, 8.13], "Si104": [6.31, 7.25, 9.37], "Si105": [10.78, 8.97, 1.37], "Si106": [2.92, 0.9, 2.57], "Si107": [7.98, 2.14, 0.44], "Si108": [8.48, 7.16, 4.46], "Si109": [6.6, 3.36, 4.82], "Se110": [9.16, 5.91, 11.56]}}, "gap_in_hse06_ev": 4.27, "gap_in_r2scan_ev": 3.34, "levels": [{"charges": "+2/+1", "above_valence_edge_in_hse06_ev": 1.24, "below_conduction_edge_in_hse06_ev": 3.04, "above_valence_edge_in_r2scan_ev": 0.37}, {"charges": "+1/0", "above_valence_edge_in_hse06_ev": 0.45, "below_conduction_edge_in_hse06_ev": 3.83, "above_valence_edge_in_r2scan_ev": 0.02}, {"charges": "0/−1", "above_valence_edge_in_hse06_ev": 3.65, "below_conduction_edge_in_hse06_ev": 0.62, "above_valence_edge_in_r2scan_ev": 2.96, "notes_on_hse06": ["Here a carrier lies mainly on the film's atoms beyond the defect's first neighbours at charge −1, in a trap that the film has anyway or that the defect made."]}, {"charges": "+2/0", "above_valence_edge_in_hse06_ev": 0.84, "below_conduction_edge_in_hse06_ev": 3.43, "above_valence_edge_in_r2scan_ev": 0.19}], "vertical_levels": [{"from_charge": "+2", "to_charge": "+1", "above_valence_edge_in_hse06_ev": 3.66, "below_conduction_edge_in_hse06_ev": 0.61}, {"from_charge": "+1", "to_charge": "0", "above_valence_edge_in_hse06_ev": 1.53, "below_conduction_edge_in_hse06_ev": 2.74}], "u_by_charge_in_hse06_ev": {"+1": -0.79}, "states_in_hse06": [{"charge": "+2", "unpaired_electrons": 0, "carriers": "on or beside the defect", "lowest_of_the_charges_tried_at_fermi_levels": "below 0.84 eV", "formation_energy_in_r2scan_ev": 3.71, "correction_included_in_hse06_ev": 0.88, "bonds_of_the_added_Se": "O at 1.88, Hf at 2.86, Hf at 2.88 Å", "new_bonds_between_anions": ["O41–Se110 at 1.88 Å"], "other_minima": [{"uncorrected_energy_over_this_in_hse06_ev": 0.19, "unpaired_electrons": 0}, {"uncorrected_energy_over_this_in_hse06_ev": 0.67, "unpaired_electrons": 2, "carriers": "some trapped elsewhere in the film"}], "unpaired_electrons_tried_in_either_method": [0, 2], "starts": {"HSE06": 3, "r²SCAN": 16}, "largest_force_ev_per_angstrom": 0.02, "relaxed_positions_of_atoms_that_moved_over_0.15_angstrom": {"Hf9": [11.14, 4.72, 10.59], "Hf10": [8.99, 4.12, 2.69], "Hf19": [0.77, 0.3, 7.17], "N22": [9.44, 8.64, 0.46], "N28": [3.07, 1.82, 6.73], "N29": [10.39, 10.3, 2.46], "N30": [-0.05, 7.05, 10.7], "N39": [8.23, 5.96, 3.13], "O41": [8.61, 3.32, 10.41], "O42": [8.67, 8.46, 3.38], "O46": [5.07, 7.44, 10.3], "O49": [1.9, 5.72, 9.62], "O50": [0.91, 5.2, 1.73], "O52": [7.57, 2.83, 1.87], "O62": [9.64, 7.78, 8.68], "O67": [4.49, 4.77, 8.03], "O68": [5.8, 1.96, 5.22], "O70": [11.18, 9.64, 8.14], "O71": [7.7, 7.49, 10.45], "O74": [10.6, 3.06, 1.27], "O76": [6.23, 2.44, 10.78], "O77": [8.87, 8.99, 6.5], "O89": [2.19, 10.68, 6.68], "Si91": [9.47, 7.74, 10.3], "Si103": [9.64, 9.22, 7.87], "Si105": [10.85, 9.11, 1.4], "Si107": [7.81, 1.94, 0.54], "Se110": [8.3, 5.12, 10.86]}}, {"charge": "+1", "unpaired_electrons": 1, "carriers": "on or beside the defect", "formation_energy_in_r2scan_ev": 4.07, "correction_included_in_hse06_ev": 0.3, "bonds_of_the_added_Se": "Si at 2.32, Hf at 2.81, Hf at 2.88, Hf at 3.08 Å", "atoms_with_most_spin": [{"atom": "Se110", "spin": 0.49}, {"atom": "O41", "spin": 0.12, "from_the_added_atom_angstrom": 2.5, "bonds": "Si at 1.61, Hf at 2.04 Å"}], "unpaired_electrons_tried_in_either_method": [1], "starts": {"HSE06": 1, "r²SCAN": 14}, "largest_force_ev_per_angstrom": 0.028, "relaxed_positions_of_atoms_that_moved_over_0.15_angstrom": {"Hf9": [11.23, 4.73, 10.62], "N25": [5.94, 8.6, 8.2], "N29": [10.38, 10.29, 2.46], "N30": [0.19, 7.12, 10.69], "N35": [7.06, 7.45, 5.13], "O41": [8.8, 3.2, 10.34], "O42": [8.69, 8.48, 3.39], "O46": [4.74, 7.39, 10.13], "O49": [1.99, 5.72, 9.63], "O50": [0.95, 5.23, 1.75], "O52": [7.66, 2.96, 1.77], "O62": [9.53, 7.68, 8.82], "O70": [11.13, 9.52, 8.17], "O71": [7.2, 7.9, 10.51], "O74": [10.75, 3.07, 1.33], "O85": [0.37, 7.81, 2.28], "Si91": [9.6, 7.57, 10.44], "Si102": [1.13, 6.8, 1.29], "Si103": [9.56, 9.09, 7.99], "Si104": [6.19, 7.37, 9.32], "Si107": [7.93, 2.0, 0.46], "Se110": [8.52, 5.61, 11.06]}}, {"charge": "0", "unpaired_electrons": 0, "lowest_of_the_charges_tried_at_fermi_levels": "above 0.84 eV and below 3.65 eV", "formation_energy_in_r2scan_ev": 4.09, "bonds_of_the_added_Se": "Si at 2.28, Hf at 2.69, Hf at 2.76, Hf at 2.83 Å", "unpaired_electrons_tried_in_either_method": [0], "starts": {"HSE06": 1, "r²SCAN": 9}, "largest_force_ev_per_angstrom": 0.023, "relaxed_positions_of_atoms_that_moved_over_0.15_angstrom": {"Hf8": [7.94, 10.68, 10.76], "Hf10": [9.03, 4.16, 2.81], "N22": [9.46, 8.6, 0.46], "N25": [5.88, 8.62, 8.15], "N29": [10.42, 10.21, 2.51], "N33": [8.65, 0.47, 0.86], "O41": [9.01, 3.16, 10.36], "O42": [8.67, 8.43, 3.37], "O52": [7.71, 2.95, 1.77], "O58": [8.6, 10.2, 8.74], "O62": [9.45, 7.7, 8.79], "O63": [6.67, 6.09, 8.51], "O68": [5.85, 2.01, 5.28], "O70": [11.08, 9.56, 8.18], "O71": [7.21, 8.12, 10.43], "O73": [6.89, 3.49, 8.26], "O77": [8.83, 8.92, 6.55], "Si91": [9.53, 7.59, 10.42], "Si103": [9.53, 9.1, 7.96], "Si104": [6.22, 7.45, 9.31], "Si107": [8.05, 2.0, 0.46], "Se110": [8.39, 5.79, 11.21]}}, {"charge": "−1", "unpaired_electrons": 1, "carriers": "some trapped elsewhere in the film", "lowest_of_the_charges_tried_at_fermi_levels": "above 3.65 eV", "formation_energy_in_r2scan_ev": 7.05, "correction_included_in_hse06_ev": -0.01, "bonds_of_the_added_Se": "Si at 2.31, Hf at 2.67, Hf at 2.72, Hf at 2.81 Å", "shortest_new_or_shortened_unbridged_contacts_between_the_films_cations": ["Hf2–Hf18 at 3.75 Å"], "atoms_with_most_spin": [{"atom": "Hf2", "spin": 0.5, "from_the_added_atom_angstrom": 5.7, "bonds": "O at 2.06, N at 2.12, N at 2.14, O at 2.24, N at 2.27, Hf at 3.75 Å"}, {"atom": "Hf18", "spin": 0.16, "from_the_added_atom_angstrom": 6.2, "bonds": "O at 2.03, N at 2.05, O at 2.05, O at 2.09, N at 2.10, Hf at 3.75 Å"}], "unpaired_electrons_tried_in_either_method": [1], "starts": {"HSE06": 3, "r²SCAN": 11}, "largest_force_ev_per_angstrom": 0.023, "relaxed_positions_of_atoms_that_moved_over_0.15_angstrom": {"Hf10": [8.99, 4.1, 2.82], "Hf15": [4.43, 0.63, 5.73], "Hf18": [6.86, 9.2, 6.33], "Hf19": [0.75, 0.31, 7.22], "N22": [9.46, 8.59, 0.5], "N25": [5.93, 8.63, 8.06], "N28": [3.0, 1.85, 6.81], "N29": [10.43, 10.19, 2.58], "N33": [8.6, 0.46, 0.92], "N39": [8.07, 5.87, 3.3], "O41": [9.0, 3.16, 10.39], "O42": [8.71, 8.33, 3.29], "O45": [5.16, 10.1, 5.52], "O52": [7.66, 2.93, 1.76], "O62": [9.62, 7.74, 8.75], "O68": [5.74, 2.0, 5.35], "O70": [11.16, 9.63, 8.14], "O71": [7.46, 8.04, 10.25], "O77": [8.87, 8.96, 6.58], "O80": [8.07, 3.13, 4.38], "Si91": [9.42, 7.61, 10.4], "Si103": [9.61, 9.17, 7.96], "Si104": [6.31, 7.46, 9.2], "Si107": [8.02, 1.97, 0.46], "Se110": [8.36, 5.75, 11.25]}}]}